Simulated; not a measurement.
{"formula": "CoFeAlSe4", "space_group": "P4_122", "property": "magnetic ground state among collinear orders", "method": {"name": "r²SCAN", "program": "dft", "known_error": "On insulators without a U in our tests, it told rightly whether a magnet has a net moment or is an antiferromagnet in 124 of 135, missed measured ordered moments by 0.4 μB on average, and gave an order to 9 of 22 that really have none. Its competing phases and elements may have used any of our builds. Put on one zero, their energies agreed within 0.13 meV per atom in nine of ten, but about one magnetic run in fifty ended in another state."}, "notes": ["The moments are spins alone, and a site's is that within a sphere whose radius is about 0.4 of its atom's shortest bond.", "r²SCAN's large moments can open a gap in a chalcogenide or pnictide of Fe, Co or Ni that is really a metal, as FeSe is, though a real gap may also be over twice as wide."], "caution": "Some of these results are doubtful; see the notes after them.", "structure": {"cell": {"a": 7.327, "c": 10.24}, "sites": [["Co", "4a", 0, 0.2436, 0], ["Fe", "4c", 0.2497, 0.2497, 0.375], ["Al", "4b", 0.5, 0.2419, 0], ["Se", "8d", 0.0178, 0.2363, 0.7647], ["Se", "8d", 0.2391, 0.4728, 0.997]], "relaxed_in": "r²SCAN", "starting_structure": "a calculated one from the Open Quantum Materials Database"}, "values": {"magnetic_order": "antiferromagnetic", "kind_of_order_is_decided_in_this_method": true, "net_moment_μB_per_formula_unit": 0.0, "site_moments_μB": {"Fe": [3.25, -3.25]}, "list_of_orders": [{"order": "spins opposed in all of the Fe–Fe pairs at 4.46 Å and none at 4.49 Å", "energy_meV_per_magnetic_atom": -34}, {"order": "the ground state's order (spins opposed in all of the Fe–Fe pairs at 4.46 Å and half at 4.49 Å)", "energy_meV_per_magnetic_atom": -32}, {"order": "spins opposed in half of the Fe–Fe pairs at 4.46 Å and all at 4.49 Å", "energy_meV_per_magnetic_atom": -29}, {"order": "spins opposed in none of the Fe–Fe pairs at 4.46 Å and half at 4.49 Å", "energy_meV_per_magnetic_atom": -19.7}, {"order": "parallel spins", "energy_meV_per_magnetic_atom": 0}]}, "ground_state": {"method": "r²SCAN", "program": "dft", "energy_above_hull_meV_per_atom": 49}, "notes_on_the_results": {"notes": ["By their coarse meshes of k-points, the list's energies can be several meV off.", "Spins are opposed in 3/4 of the Fe–Fe pairs at 4.47 Å. The spins form (210) layers 1.6 Å apart, two up and two down.", "This is the lowest state found from 18 collinear starts. The list's distances and energies, per Fe, are from rougher runs with fewer k-points, on the structure relaxed from parallel spins. With the two compared states relaxed and with the full k-points, this state lies 35 meV per Fe below parallel spins. The order that is lowest in the list ends 0.5 meV per Fe above this one. The list leaves out further states, from −19.0 up. In the list, the state at 0 is a metal."]}}